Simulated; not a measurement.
{"formula": "Na4PbGe2Te6", "space_group": "C2", "property": "relaxed structure and formation energy", "method": {"name": "r²SCAN+rVV10", "program": "our DFT code"}, "notes": ["A learned potential took the relaxation's first steps, and DFT finished it. No distortion of lower symmetry was looked for, except any that an order of spins or orbitals brings, so the crystal may be unstable against one.", "The values with spin–orbit coupling rest on a further run, with no atom moved. All the others leave it out. In our tests on six compounds, our DFT code and VASP differed by 0.01 eV per atom on average in the coupling's effect on the formation energy.", "The hull is built from a list of measured and predicted phases of these elements, in the same method. Most of those were relaxed by a learned potential and then loosely by DFT, which in a few left the potential's cell as it was.", "Without spin–orbit coupling, which lowers free atoms of Tl, Pb, Bi and Po, the cohesive energy is too high.", "A label such as Na1 counts that element's sites, in the structure's order.", "The formation energy is relative to bcc Na, fcc Pb, diamond Ge and trigonal Te.", "Our list of phases has no other structure of this formula, so none was compared.", "Without spin–orbit coupling, the gap in r²SCAN+rVV10 of a compound of Pb, Bi or Po can be far wider than the real one, as it is in PbTe and Bi₂Te₃.", "With spin–orbit coupling a gap in r²SCAN+rVV10 is usually too narrow, so it needn't be nearer the real one than the gap without."], "structure": {"cell": {"a": 7.626, "b": 13.206, "c": 8.425, "beta": 107.54}, "sites": [["Na", "2a", 0, 0, 0], ["Na", "2a", 0, 0.3264, 0], ["Na", "2a", 0, 0.6642, 0], ["Na", "2b", 0, 0.4964, 0.5], ["Pb", "2b", 0, 0.1637, 0.5], ["Ge", "4c", 0.05, 0.8304, 0.6522], ["Te", "4c", 0.2413, 0.8315, 0.2527], ["Te", "4c", 0.2458, 0.9911, 0.7494], ["Te", "4c", 0.2409, 0.6676, 0.7461]], "relaxed_in": "r²SCAN+rVV10", "before_relaxation": {"source": "a guess, made by putting other elements into another crystal's structure, and relaxing or resizing it with learned potentials", "space_group": "C2", "cell": {"a": 7.663, "b": 13.267, "c": 8.516, "beta": 107.43}, "sites": [["Na", "2a", 0, 0, 0], ["Na", "2a", 0, 0.3298, 0], ["Na", "2a", 0, 0.6623, 0], ["Na", "2b", 0, 0.4971, 0.5], ["Pb", "2b", 0, 0.1657, 0.5], ["Ge", "4c", 0.0501, 0.8308, 0.651], ["Te", "4c", 0.2398, 0.8303, 0.2517], ["Te", "4c", 0.2429, 0.9928, 0.7471], ["Te", "4c", 0.2435, 0.6695, 0.7463]]}}, "values": {"formation_energy_eV_per_atom": -0.678, "energy_above_hull_meV_per_atom": 0, "cohesive_energy_eV_per_atom": 3.05, "band_gap_eV": 1.19, "gap_is_direct": false, "least_direct_gap_eV": 1.47, "density_g_per_cm3": 4.97, "volume_Å3_per_atom": 31.12, "magnetic_order": "none", "formation_energy_with_spin_orbit_eV_per_atom": -0.66, "band_gap_with_spin_orbit_eV": 1.02, "least_direct_gap_with_spin_orbit_eV": 1.32, "dimensions_of_bonding": 3, "is_polar": true, "nearest_neighbours_Å": {"Ge–Ge": 2.45, "Ge–Te": 2.58, "Na–Te": 3.21, "Pb–Te": 3.27}, "neighbours": {"Na1, Na2, Na3 and Na4": "6 Te at 3.21 to 3.31 Å [NaTe₆ octahedron, angles 83 to 99°]", "Pb": "6 Te (4 at 3.27 and 2 at 3.28 Å) [PbTe₆ octahedron, angles 87 to 95°]", "Ge": "1 Ge at 2.45 Å and 3 Te at 2.58 Å [GeTe₃, with angles of 112°]", "Te1, Te2 and Te3": "1 Ge at 2.58 Å, 4 Na at 3.21 to 3.31 Å and 1 Pb at 3.27 to 3.28 Å"}, "shortest_distances_of_other_pairs_Å": {"Na–Ge": 3.77}, "lowest_mixture_of_other_formulas": [{"formula": "Na4Ge2Te5", "space_group": "P-1", "share_of_atoms": 0.846, "formation_energy_eV_per_atom": -0.702, "structure_is_from": "the Materials Project"}, {"formula": "PbTe", "space_group": "Fm-3m", "share_of_atoms": 0.154, "formation_energy_eV_per_atom": -0.489, "structure_is_from": "the Materials Project"}], "energy_above_that_mixture_meV_per_atom": -9}, "notes_on_the_results": {"notes": ["Through their 6 Te, Na1 to Na3 each share edges with 8 Na, 2 Pb and 2 Ge, and corners with 2 Na (Na–Te–Na 176 to 177°), 2 Pb and 2 Ge. Through its 6 Te, Na4 shares edges with 6 Na and 3 Pb, and corners with 6 Na (Na–Te–Na 176 to 177°) and 6 Ge. Through its 6 Te, Pb shares edges with 9 Na, and corners with 6 Na and 6 Ge. Through its 3 Te, Ge shares edges with 3 Na, and corners with 6 Na and 3 Pb.", "The relaxed crystal is itself among the listed phases, one built by analogy with a form of Na₄PbGe₂S₆.", "No moments survive from a start with parallel spins.", "The band gap is indirect, from a point near k = (0.19, 0.17, 0.34) to a point near k = (0.63, 0, −0.01). The least direct gap lies at the zone-boundary point k = (0, 0, 0.5). Here k is in the reciprocal axes of the conventional cell."], "on_the_method": {"known_error": "On compounds with a large volume per atom in our tests, it missed measured formation enthalpies by 0.06 eV per atom and volumes by 1.7% on average. Its competing phases and elements may have used any of our builds. Put on one zero, their energies agreed within 0.13 meV per atom in nine of ten, but about one magnetic run in fifty ended in another state."}}, "run_times": {"relaxation_and_ground_state": ["The learned potential PET-MAD, first guess at the structure, which DFT may not use (13 atoms): 19 s on 4 vCPUs (AMD EPYC).", "Our DFT code, r²SCAN+rVV10 single point, 2 runs (13 atoms): 17 s (18 k-points) and 40 s (3×3×3 k-mesh, spin-polarised) on 4 vCPUs.", "Our DFT code, r²SCAN+rVV10 single point (13 atoms, 100 k-points): 9 s on 16 vCPUs (AMD EPYC).", "Our DFT code, r²SCAN+rVV10 relaxation (13 atoms, 3×3×3 k-mesh, 5 steps): 21 s on 16 vCPUs (Intel Xeon).", "Our DFT code, r²SCAN+rVV10 single point with band energies, 3 runs (13 atoms, 3×3×3 k-mesh): from 14 s (bands at 26 k-points) to 32 s (bands at 74 k-points) on 16 vCPUs (Intel Xeon), summing to 63 s.", "Our DFT code, r²SCAN+rVV10 single point with band energies, 2 runs (13 atoms, 3×3×3 k-mesh, bands at 11 k-points): 33 to 38 s each on 4 vCPUs (AMD EPYC).", "Our DFT code, r²SCAN+rVV10+SOC single point with band energies, 2 runs (13 atoms, 18 k-points): 11 s (with a search for the band edges over many further k-points) and 15 s (bands at 13 k-points) on 16 vCPUs (AMD EPYC).", "Together these used 42 vCPU-minutes."]}}